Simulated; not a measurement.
{"formula": "Mg2B", "space_group": "P-3m1", "property": "surface energy and work function", "of": {"face": "(1 0 -1 1)", "termination": "Mg, with Mg at 0.36 Å and B at 0.49 Å beneath it as cut"}, "method": {"name": "r²SCAN on a slab", "program": "dft", "known_error": "In our r²SCAN tests, work functions were 0.2 eV too low on average and up to 0.7 (37 faces of 16 crystals), and five elements' mean surface energies within 21% of measurement; compounds' are untested."}, "notes": ["The surface stress is rough: in our test on one face of a metal, it went from 0.8 to 1.9 N/m with the mesh and the thickness.", "The cut breaks 33.4 Mg–Mg (3.14 to 3.18 Å), 16.7 Mg–B (2.44 to 2.46 Å) and 2.8 B–B (1.81 Å) bonds per nm², for the two new faces together.", "The slab is bare and stoichiometric. A learned potential (PET-OMat) chose its cut and starting positions, from which r²SCAN relaxed it. A reconstruction may have been missed, and no other thickness was tried."], "structure": {"cell": {"a": 3.142, "c": 11.108}, "sites": [["Mg", "2c", 0, 0, 0.1482], ["Mg", "2d", "1/3", "2/3", 0.3836], ["B", "2d", "1/3", "2/3", 0.0014]], "relaxed_in": "r²SCAN", "starting_structure": "a calculated one from the Alexandria database", "slab": {"atoms": 30, "thickness_A": 13.2, "surface_cell": {"a": 3.14, "b": 11.54, "gamma": 82.2}}}, "values": {"surface_energy_J_per_m2": 1.2, "work_function_eV": 3.69, "tensile_surface_stress_averaged_over_directions_N_per_m": 1.3, "outer_atoms_move_out_from_slab_middle_A": {"Mg": 0.37}}, "ground_state": {"method": "r²SCAN", "program": "dft", "energy_above_hull_meV_per_atom": 22, "magnetic_order": "none"}, "run_times": {"this_property": ["The learned potential PET-OMat, first guess at the structure, which DFT may not use (6 atoms): 13 s on 4 vCPUs (AMD EPYC).", "The learned potential PET-OMat, screening and relaxations of candidate slabs, 3 runs (at most 112 atoms): from 47 s (1 face) to 2.3 min (13 faces) on 16 vCPUs (AMD EPYC), summing to 4.0 min.", "r²SCAN relaxation in a fixed cell, 2 runs (6 atoms, 144 k-points, cell with vacuum): 8 s (3 steps) and 10 s (4 steps) on 4 vCPUs (Intel Xeon).", "r²SCAN relaxation in a fixed cell, 3 runs (30 atoms, 48 k-points, cell with vacuum): from 34 s (6 steps) to 69 s (5 steps) on 16 vCPUs, summing to 2.7 min.", "r²SCAN single point, 5 runs (6 atoms): from 5 s (324 k-points, cell with vacuum) to 58 s (2,250 k-points) on 4 vCPUs, summing to 2.2 min.", "r²SCAN single point, 3 runs (30 atoms, 90 k-points, cell with vacuum): 13 to 40 s each on 16 vCPUs, summing to 87 s.", "Together these used 2.3 vCPU-hours.", "These runs were for 5 cuts of its faces together."]}}